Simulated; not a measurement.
{"formula": "V2Pt9Au", "space_group": "P4/mmm", "property": "Mössbauer parameters", "of": {"nucleus": "197Au"}, "method": {"name": "r²SCAN", "program": "dft", "known_error": "Those of linear gold(I) were 11 to 38% too small, and those of square-planar gold(III) up to 1.9 mm/s off, most of all where the measured one is near zero. These runs use the DFT code's usual PAW data, as the ground state did."}, "notes": ["The hyperfine field rests on the calculated magnetic order, leaves out its orbital and dipolar parts, which can be as large, and isn't given as a value. It has hardly been tested at this nucleus, and may be several times off.", "Spin–orbit coupling is left out, which can move the gradients at and beside Pt and Au. In our tests it moved some heavy elements' by next to nothing, and Bi's in Bi₂Se₃ by over half.", "The gradients are those of the magnetic state, whose order, uneven filling of the orbitals or slight distortion can give a site a gradient or an asymmetry that the structure's symmetry forbids.", "The remaining notes are on the crystal's structure and ground state.", "r²SCAN can give a metal moments that are too large, or that the real one lacks, and can choose the wrong order."], "values": {"sites": {"Au": {"isomer_shift_mm_per_s": null, "quadrupole_splitting_mm_per_s": 0.66, "Vzz_1e21_V_per_m2": 6.19, "asymmetry": 0, "Vzz_axis": "along c", "contact_hyperfine_field_T": null}}}, "structure": {"cell": {"a": 3.904, "c": 11.903}, "sites": [["V", "2g", 0, 0, 0.3293], ["Pt", "1c", 0.5, 0.5, 0], ["Pt", "2e", 0, 0.5, 0.5], ["Pt", "2h", 0.5, 0.5, 0.339], ["Pt", "4i", 0, 0.5, 0.1779], ["Au", "1a", 0, 0, 0]], "relaxed_in": "r²SCAN", "starting_structure": "a calculated one from the Alexandria database"}, "ground_state": {"method": "r²SCAN", "program": "dft", "energy_above_hull_meV_per_atom": 9, "magnetic_order": "antiferromagnetic"}, "notes_on_the_results": {"notes": ["The parameters are for atoms at rest. Velocities are for the γ ray of 77.3 keV. The splitting has the sign of eQVzz, for the ground level's tabulated quadrupole moment Q of +547 mb (Stone, IAEA, INDC(NDS)-0833, 2021).", "At Au the isomer shift comes out as +0.48 mm/s.", "At Au, a coarser mesh of k-points changes the quadrupole splitting by 0.05 mm/s.", "At Au the calculation gives a contact hyperfine field of zero.", "By Löwdin's projections in the DFT code, Au's d orbitals hold 9.66 electrons, and dxy + dx²−y² − (dxz + dyz)/2 − dz² is −0.03, with z along the axis of Vzz. These counts move charge from anions to cations, so they compare only between sites with like neighbours, and to about 0.03 electron. A positive imbalance makes Vzz more positive, but uneven p orbitals, which aren't counted, often outweigh it.", "The isomer shift is against a source in Pt, from the density at the nucleus by a straight line that is fitted to the measured shifts of 12 sites. It misses those by nearly a fifth of their range, so the shift isn't given as a value."]}, "run_times": {"this_property": ["r²SCAN single point with electric field gradients (12 atoms, 1,014 k-points, spin-polarised): 1.8 min on 16 vCPUs (Intel Xeon).", "r²SCAN single point with electric field gradients on a coarser k-mesh as a check (12 atoms, 486 k-points, spin-polarised): 7.7 min on 4 vCPUs (Intel Xeon).", "r²SCAN single point (12 atoms, 486 k-points, spin-polarised): 79 s on 16 vCPUs (AMD EPYC).", "Together these used 81 vCPU-minutes."]}}